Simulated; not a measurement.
{"material": "Cu₃Au(111) on TiO₂(110) (rutile structure)", "family": "metal films on oxides and halides", "design": {"metal": "Cu3Au(111)", "substrate": "TiO2(110)"}, "interface": "Cu₃Au(111) on TiO₂(110) (rutile structure)", "metal_structure": "L1₂", "model": "A clean film on a clean face, at 0 K. It is strained to a common cell with at least six of its atoms to a layer, and never to a smaller one or a multiple of that, even where the two lattices match, so it usually meets the face at many different sites. The work of adhesion is the work to part them, or twice the metal's surface energy if that is less. The contact angle follows from it by the Young–Dupré equation.", "method": "r²SCAN+rVV10 with PAW, in the DFT code. The film was then moved to slabs of six and of seven layers, relaxed beforehand in the face's smallest cell. The work to part is the mean on those two, and the DFT structure and the distances are on seven layers. The ceramic's surface energy is the mean for slabs of six and of seven layers, which give 0.87 and 0.96 J/m², by r²SCAN+rVV10, with its own PAW datasets and a smooth cutoff centred on 540 eV. Those two had every atom free, 0.05 eV of smearing and a dipole correction. Each material's crystal, the ceramic's surface energy, the metal's and an insulator's band edges were calculated once beforehand, and aren't among this design's timed runs. The crystals and edges are from the DFT code, and a surface energy whose method isn't given above is from the DFT code.", "check_against_measurements": {"summary": "The work of adhesion was compared with published wetting, mostly read at second hand (Harding 1970, Ogino 1973, Li 1992, Gladkikh 2015, and others). Nearly all is of liquid drops, whose works were divided by 0.78, the median ratio of the liquids' measured tensions to the calculated surface energies. On 46 pairs, changes were 0.73 J/m² off, against 0.84 for predicting none, but changes of substrate alone were no better than predicting none, and Fe, Co and Ni on silica came out about 1 J/m² too low. So the least change is supported only for a change of metal. A single contact angle, fitted to all pairs, does better, at 0.60. Pairs that reacted in the laboratory were left out, though some are allowed here, such as Ti on MgO. The angle was not scored, and the height and the barrier are unchecked. Three pairs that were found later, on Y₂O₃ and BaTiO₃, were missed by 0.4 to 0.6 J/m², and leave those figures nearly as they are. Only 16 of the listed crystals were compared, so the rest are unchecked, as are films of Sb, Bi and compounds.", "properties": {"work of adhesion": {"bar": "missed, with an error in a change of 0.73 J/m² where at most 0.45 was allowed, and 73% of signs right where 80% were needed", "least_change_taken_as_resolved": "0.8 J/m²"}}, "failed": {"a work of adhesion's change between two substrates": "an error in a change of 0.68 J/m², against a bar of 0.45 and 0.60 for predicting no change"}}, "warnings": ["There is no Hubbard U, and no spin unless the metal is a magnet, so electrons that pass to the oxide's cations are poorly described.", "The film is perfectly ordered, and none of its elements is let gather at a face. Its contact angle is only formal."], "caution": "Some of these results are doubtful; see the notes after them.", "work_of_adhesion_J_per_m2": 0.75, "work_to_part_J_per_m2": 0.75, "work_to_part_before_sides_relax_J_per_m2": null, "work_to_part_by_PET_MAD_J_per_m2": null, "given_back_as_sides_relax_J_per_m2": null, "contact_angle_degrees": 123, "metal_surface_energy_J_per_m2": 1.63, "ceramic_surface_energy_mean_of_both_faces_J_per_m2": 0.91, "first_layer_above_highest_ceramic_atom_angstrom": 1.85, "first_layer_to_nearest_ceramic_atom": {"Au–O": {"least_angstrom": 2.22, "mean_angstrom": 2.75, "film_atoms": 4, "film_atoms_near_the_least": 1, "near_means_within_angstrom": 0.35}, "Au–Ti": {"least_angstrom": 3.35, "mean_angstrom": 3.45, "film_atoms": 4, "film_atoms_near_the_least": 4, "near_means_within_angstrom": 0.35}, "Cu–O": {"least_angstrom": 1.94, "mean_angstrom": 2.64, "film_atoms": 12, "film_atoms_near_the_least": 5, "near_means_within_angstrom": 0.35}, "Cu–Ti": {"least_angstrom": 3.2, "mean_angstrom": 3.48, "film_atoms": 12, "film_atoms_near_the_least": 7, "near_means_within_angstrom": 0.35}}, "in_the_top_angstrom_of_a_cell_of_the_bare_face": "1 O", "area_angstrom2": 95.7, "film_principal_strains": [0.0694, -0.0649], "angle_as_laid_between_film_shortest_in_plane_bond_and_face_shortest_repeat_degrees": 17.4, "k_mesh": [3, 3, 1], "electron_barrier_with_HSE06_edges_eV": null, "ceramic_HSE06_gap_on_its_mesh_eV": 3.39, "barrier_range_over_the_middle_atoms_eV": null, "barrier_definition": "The bulk's HSE06 conduction edge, lined up on the electrostatic potential at the slab's middle atoms, less the slab's r²SCAN+rVV10 Fermi level. The range is the span of those atoms' line-ups. That span is between single sites of a thin, relaxed slab, and isn't the mean's error. In 173 test designs the innermost atoms alone moved the mean by at most about 0.25 eV.", "bulk_HSE06_and_r2SCAN_edges_seconds_on_16_CPUs": 7, "crystals": ["Cu₃Au is indexed in Pm-3m, with a = 3.716 Å, as DFT relaxed it. It started from the Crystallography Open Database's entry 9013496, which PET-MAD relaxed first."], "structure_relaxed_by_PET_MAD": {"cell_angstrom": [[-6.482, -5.904, 0.0], [6.482, -8.855, 0.0], [0.0, 0.0, 28.372]], "elements": ["O", "O", "O", "O", "O", "Ti", "Ti", "Ti", "Ti", "Ti", "Ti", "Ti", "Ti", "Ti", "Ti", "O", "O", "O", "O", "O", "O", "O", "O", "O", "O", "O", "O", "O", "O", "O", "O", "O", "O", "O", "O", "Ti", "Ti", "Ti", "Ti", "Ti", "Ti", "Ti", "Ti", "Ti", "Ti", "O", "O", "O", "O", "O", "O", "O", "O", "O", "O", "O", "O", "O", "O", "O", "O", "O", "O", "O", "O", "Ti", "Ti", "Ti", "Ti", "Ti", "Ti", "Ti", "Ti", "Ti", "Ti", "O", "O", "O", "O", "O", "O", "O", "O", "O", "O", "O", "O", "O", "O", "O", "Cu", "Cu", "Cu", "Cu", "Cu", "Cu", "Cu", "Cu", "Cu", "Cu", "Cu", "Cu", "Au", "Au", "Au", "Au", "Cu", "Cu", "Cu", "Cu", "Cu", "Cu", "Cu", "Cu", "Cu", "Cu", "Cu", "Cu", "Au", "Au", "Au", "Au", "Cu", "Cu", "Cu", "Cu", "Cu", "Cu", "Cu", "Cu", "Cu", "Cu", "Cu", "Cu", "Au", "Au", "Au", "Au", "Cu", "Cu", "Cu", "Cu", "Cu", "Cu", "Cu", "Cu", "Cu", "Cu", "Cu", "Cu", "Au", "Au", "Au", "Au"], "positions_angstrom": [[3.242, -5.894, 5.5], [-3.239, -8.846, 5.5], [-3.239, -5.894, 5.5], [3.242, -11.798, 5.5], [3.242, -8.846, 5.5], [0.002, -11.805, 6.844], [0.002, -8.854, 6.844], [0.002, -5.902, 6.844], [0.002, -2.95, 6.844], [-6.48, -5.902, 6.844], [-3.239, -10.316, 6.58], [-3.239, -7.364, 6.58], [-3.239, -4.412, 6.58], [3.243, -10.316, 6.58], [3.243, -7.364, 6.58], [1.203, -4.42, 6.556], [-5.279, -7.372, 6.556], [1.203, -13.275, 6.556], [1.203, -10.324, 6.556], [1.203, -7.372, 6.556], [-1.199, -10.323, 6.554], [-1.199, -7.371, 6.554], [-1.199, -4.42, 6.554], [-1.199, -1.468, 6.554], [5.283, -7.371, 6.554], [3.243, -5.902, 8.021], [-3.239, -8.854, 8.021], [-3.239, -5.902, 8.021], [-3.239, -2.95, 8.021], [3.243, -8.854, 8.021], [0.0, -11.806, 8.69], [0.0, -8.854, 8.69], [0.0, -5.902, 8.69], [0.0, -2.95, 8.69], [0.0, -14.758, 8.69], [3.241, -5.904, 9.963], [-3.241, -8.856, 9.963], [-3.241, -5.904, 9.963], [-3.241, -2.952, 9.963], [3.241, -8.856, 9.963], [-0.0, -10.331, 9.963], [-0.0, -7.38, 9.963], [-0.0, -4.428, 9.963], [-0.0, -1.476, 9.963], [-0.0, -13.283, 9.963], [-1.972, -10.331, 9.963], [-1.972, -7.38, 9.963], [-1.972, -4.428, 9.963], [4.509, -10.331, 9.963], [4.509, -7.38, 9.963], [1.972, -4.428, 9.963], [-4.509, -7.38, 9.963], [-4.509, -4.428, 9.963], [1.972, -10.331, 9.963], [1.972, -7.38, 9.963], [0.003, -11.813, 11.281], [0.007, -8.86, 11.281], [-0.002, -5.906, 11.271], [0.001, -2.947, 11.287], [-0.001, -14.757, 11.281], [3.243, -5.916, 12.012], [-3.24, -8.859, 11.992], [-3.256, -5.888, 12.012], [-3.241, -2.968, 12.018], [3.249, -8.845, 11.991], [-0.002, -11.808, 13.123], [-0.005, -8.855, 13.132], [0.003, -5.904, 13.111], [0.004, -2.953, 13.147], [0.002, -14.758, 13.119], [-3.242, -10.316, 13.292], [-3.24, -7.366, 13.274], [-3.233, -4.415, 13.328], [3.239, -10.32, 13.291], [3.24, -7.372, 13.295], [1.232, -4.438, 13.348], [-5.252, -7.364, 13.407], [1.235, -13.286, 13.412], [1.223, -10.348, 13.402], [1.227, -7.378, 13.391], [-1.235, -10.341, 13.37], [-1.229, -7.389, 13.361], [-1.226, -4.428, 13.386], [-1.223, -1.467, 13.416], [5.254, -7.382, 13.424], [3.226, -5.876, 14.601], [-3.276, -8.865, 14.508], [-3.177, -5.937, 14.538], [3.283, -11.781, 14.577], [3.201, -8.861, 14.476], [-5.297, -7.015, 16.487], [2.812, -10.82, 16.413], [-2.033, -11.513, 16.31], [-0.36, -6.302, 16.511], [-3.691, -8.98, 16.402], [-2.09, -3.931, 16.456], [-0.487, -13.536, 16.459], [1.167, -8.284, 16.466], [-2.84, -6.512, 16.399], [-1.203, -1.52, 16.507], [0.325, -11.118, 16.507], [1.992, -5.865, 16.297], [0.359, -3.686, 16.332], [-4.568, -4.447, 16.54], [3.633, -8.237, 16.617], [-1.176, -8.9, 16.39], [-0.935, -2.969, 18.588], [0.663, -12.521, 18.635], [2.248, -7.29, 18.573], [-2.599, -8.06, 18.506], [0.688, -5.16, 18.541], [-4.178, -5.947, 18.599], [3.931, -9.683, 18.642], [-0.951, -10.336, 18.576], [1.475, -2.595, 18.561], [-3.384, -3.32, 18.602], [4.686, -6.958, 18.58], [-0.18, -7.78, 18.612], [-1.756, -5.511, 18.574], [-0.146, -0.331, 18.595], [1.495, -9.922, 18.538], [3.102, -4.728, 18.484], [1.751, -4.066, 20.726], [-3.111, -4.803, 20.726], [4.992, -8.493, 20.726], [0.13, -9.231, 20.726], [0.13, -1.852, 20.726], [1.751, -11.445, 20.726], [3.371, -6.279, 20.726], [-1.49, -7.017, 20.726], [-0.68, -4.434, 20.726], [-5.542, -5.172, 20.726], [2.561, -8.862, 20.726], [-2.301, -9.6, 20.726], [-3.921, -7.386, 20.726], [-2.301, -2.221, 20.726], [-0.68, -11.814, 20.726], [0.94, -6.648, 20.726], [-5.271, -6.771, 22.872], [2.831, -10.461, 22.872], [-2.03, -11.199, 22.872], [-0.41, -6.033, 22.872], [-3.651, -8.985, 22.872], [-2.03, -3.82, 22.872], [-0.41, -13.413, 22.872], [1.21, -8.247, 22.872], [-2.841, -6.402, 22.872], [-1.22, -1.237, 22.872], [0.4, -10.83, 22.872], [2.021, -5.664, 22.872], [0.4, -3.45, 22.872], [-4.461, -4.188, 22.872], [3.641, -7.878, 22.872], [-1.22, -8.616, 22.872]]}, "structure_relaxed_by_DFT": {"cell_angstrom": [[-6.482, -5.904, 0.0], [6.482, -8.855, 0.0], [0.0, 0.0, 41.4]], "elements": ["O", "O", "O", "O", "O", "Ti", "Ti", "Ti", "Ti", "Ti", "Ti", "Ti", "Ti", "Ti", "Ti", "O", "O", "O", "O", "O", "O", "O", "O", "O", "O", "O", "O", "O", "O", "O", "O", "O", "O", "O", "O", "Ti", "Ti", "Ti", "Ti", "Ti", "Ti", "Ti", "Ti", "Ti", "Ti", "O", "O", "O", "O", "O", "O", "O", "O", "O", "O", "O", "O", "O", "O", "O", "O", "O", "O", "O", "O", "Ti", "Ti", "Ti", "Ti", "Ti", "Ti", "Ti", "Ti", "Ti", "Ti", "O", "O", "O", "O", "O", "O", "O", "O", "O", "O", "O", "O", "O", "O", "O", "O", "O", "O", "O", "O", "Ti", "Ti", "Ti", "Ti", "Ti", "Ti", "Ti", "Ti", "Ti", "Ti", "O", "O", "O", "O", "O", "O", "O", "O", "O", "O", "O", "O", "O", "O", "O", "O", "O", "O", "O", "O", "Ti", "Ti", "Ti", "Ti", "Ti", "Ti", "Ti", "Ti", "Ti", "Ti", "O", "O", "O", "O", "O", "O", "O", "O", "O", "O", "O", "O", "O", "O", "O", "O", "O", "O", "O", "O", "Ti", "Ti", "Ti", "Ti", "Ti", "Ti", "Ti", "Ti", "Ti", "Ti", "O", "O", "O", "O", "O", "O", "O", "O", "O", "O", "O", "O", "O", "O", "O", "O", "O", "O", "O", "O", "Ti", "Ti", "Ti", "Ti", "Ti", "Ti", "Ti", "Ti", "Ti", "Ti", "O", "O", "O", "O", "O", "O", "O", "O", "O", "O", "O", "O", "O", "O", "O", "Cu", "Cu", "Cu", "Cu", "Cu", "Cu", "Cu", "Cu", "Cu", "Cu", "Cu", "Cu", "Au", "Au", "Au", "Au", "Cu", "Cu", "Cu", "Cu", "Cu", "Cu", "Cu", "Cu", "Cu", "Cu", "Cu", "Cu", "Au", "Au", "Au", "Au", "Cu", "Cu", "Cu", "Cu", "Cu", "Cu", "Cu", "Cu", "Cu", "Cu", "Cu", "Cu", "Au", "Au", "Au", "Au", "Cu", "Cu", "Cu", "Cu", "Cu", "Cu", "Cu", "Cu", "Cu", "Cu", "Cu", "Cu", "Au", "Au", "Au", "Au"], "positions_angstrom": [[-3.221, -11.69, 5.48], [-3.221, -8.738, 5.48], [-3.221, -5.786, 5.48], [-3.221, -2.834, 5.48], [-3.221, 0.118, 5.48], [0.02, -11.69, 6.974], [0.02, -8.738, 6.974], [0.02, -5.786, 6.974], [0.02, -2.834, 6.975], [0.02, 0.118, 6.974], [-3.221, -10.214, 6.54], [-3.221, -7.262, 6.54], [-3.221, -4.31, 6.54], [-3.221, -1.358, 6.54], [-3.221, 1.594, 6.54], [-5.241, -10.214, 6.638], [-5.241, -7.262, 6.638], [-5.241, -4.31, 6.638], [-5.241, -1.358, 6.638], [-5.241, 1.593, 6.638], [-1.2, -10.214, 6.638], [-1.2, -7.262, 6.638], [-1.2, -4.31, 6.638], [-1.2, -1.359, 6.638], [-1.2, 1.593, 6.638], [-3.221, -11.69, 8.028], [-3.221, -8.739, 8.028], [-3.221, -5.787, 8.028], [-3.221, -2.835, 8.028], [-3.221, 0.117, 8.028], [0.022, -11.691, 21.801], [0.02, -8.745, 21.801], [0.019, -5.786, 21.801], [0.02, -2.839, 21.805], [0.02, 0.11, 21.803], [-3.221, -11.694, 23.071], [-3.219, -8.743, 23.072], [-3.223, -5.79, 23.063], [-3.222, -2.841, 23.079], [-3.219, 0.112, 23.06], [0.02, -10.216, 22.986], [0.021, -7.267, 22.975], [0.02, -4.313, 22.988], [0.02, -1.369, 22.984], [0.018, 1.591, 22.97], [-1.935, -10.219, 23.083], [-1.937, -7.264, 23.085], [-1.936, -4.315, 23.088], [-1.936, -1.365, 23.081], [-1.935, 1.592, 23.074], [-4.506, -10.218, 23.085], [-4.506, -7.265, 23.084], [-4.507, -4.314, 23.079], [-4.505, -1.364, 23.085], [-4.507, 1.591, 23.078], [0.022, -11.701, 24.367], [0.024, -8.745, 24.366], [0.016, -5.794, 24.358], [0.02, -2.831, 24.378], [0.017, 0.114, 24.366], [-3.218, -11.698, 25.055], [-3.22, -8.743, 25.043], [-3.24, -5.78, 25.059], [-3.22, -2.852, 25.059], [-3.21, 0.121, 25.03], [0.019, -11.699, 26.17], [0.016, -8.747, 26.174], [0.016, -5.795, 26.158], [0.022, -2.842, 26.192], [0.02, 0.113, 26.162], [-3.226, -10.236, 26.386], [-3.222, -7.284, 26.344], [-3.216, -4.335, 26.395], [-3.223, -1.382, 26.366], [-3.223, 1.57, 26.343], [-5.227, -10.232, 26.421], [-5.228, -7.254, 26.49], [-5.22, -4.322, 26.471], [-5.234, -1.376, 26.468], [-5.23, 1.59, 26.445], [-1.222, -10.229, 26.438], [-1.218, -7.278, 26.434], [-1.216, -4.315, 26.445], [-1.21, -1.358, 26.488], [-1.214, 1.585, 26.48], [-3.238, -11.683, 27.654], [-3.258, -8.758, 27.564], [-3.15, -5.821, 27.588], [-3.198, -2.815, 27.614], [-3.257, 0.115, 27.513], [3.261, -11.694, 18.556], [3.261, -8.741, 18.554], [3.261, -5.789, 18.555], [3.261, -2.836, 18.556], [3.261, 0.115, 18.557], [0.02, -11.693, 19.758], [0.02, -8.742, 19.759], [0.019, -5.789, 19.762], [0.02, -2.838, 19.761], [0.02, 0.113, 19.76], [3.261, -10.23, 19.797], [3.261, -7.275, 19.79], [3.261, -4.324, 19.8], [3.261, -1.374, 19.792], [3.26, 1.582, 19.797], [1.281, -10.217, 19.825], [1.281, -7.266, 19.827], [1.281, -4.313, 19.826], [1.281, -1.362, 19.827], [1.28, 1.59, 19.827], [-1.24, -10.217, 19.825], [-1.24, -7.265, 19.828], [-1.24, -4.313, 19.826], [-1.24, -1.362, 19.827], [-1.24, 1.59, 19.827], [3.261, -11.692, 21.109], [3.261, -8.74, 21.104], [3.26, -5.787, 21.108], [3.261, -2.837, 21.108], [3.261, 0.116, 21.11], [6.502, -11.692, 15.295], [6.502, -8.74, 15.295], [6.502, -5.788, 15.294], [6.502, -2.836, 15.294], [6.502, 0.116, 15.295], [3.261, -11.692, 16.486], [3.261, -8.74, 16.487], [3.261, -5.788, 16.486], [3.261, -2.836, 16.486], [3.261, 0.116, 16.487], [6.502, -10.216, 16.571], [6.501, -7.264, 16.57], [6.502, -4.312, 16.569], [6.502, -1.36, 16.571], [6.502, 1.591, 16.572], [4.537, -10.216, 16.566], [4.537, -7.264, 16.566], [4.537, -4.312, 16.566], [4.537, -1.36, 16.566], [4.537, 1.592, 16.566], [1.985, -10.216, 16.566], [1.985, -7.264, 16.566], [1.985, -4.312, 16.567], [1.985, -1.36, 16.567], [1.985, 1.592, 16.566], [6.502, -11.691, 17.841], [6.502, -8.74, 17.841], [6.502, -5.788, 17.84], [6.502, -2.836, 17.84], [6.502, 0.115, 17.841], [9.743, -11.691, 12.03], [9.743, -8.74, 12.03], [9.743, -5.788, 12.03], [9.743, -2.836, 12.03], [9.743, 0.116, 12.03], [6.502, -11.691, 13.38], [6.502, -8.739, 13.379], [6.502, -5.787, 13.379], [6.502, -2.836, 13.379], [6.502, 0.116, 13.38], [9.743, -10.221, 13.222], [9.743, -7.27, 13.221], [9.743, -4.318, 13.221], [9.743, -1.366, 13.222], [9.743, 1.586, 13.221], [7.762, -10.215, 13.304], [7.762, -7.264, 13.304], [7.762, -4.312, 13.304], [7.762, -1.36, 13.304], [7.762, 1.592, 13.304], [5.242, -10.215, 13.304], [5.242, -7.264, 13.304], [5.242, -4.312, 13.304], [5.242, -1.36, 13.304], [5.242, 1.592, 13.304], [9.743, -11.69, 14.584], [9.743, -8.738, 14.585], [9.743, -5.786, 14.584], [9.743, -2.834, 14.584], [9.743, 0.117, 14.584], [12.984, -11.69, 8.768], [12.984, -8.738, 8.768], [12.984, -5.787, 8.768], [12.984, -2.835, 8.768], [12.984, 0.117, 8.768], [9.742, -11.691, 9.855], [9.742, -8.739, 9.855], [9.742, -5.787, 9.855], [9.742, -2.835, 9.855], [9.742, 0.117, 9.855], [12.982, -10.215, 10.156], [12.982, -7.263, 10.156], [12.982, -4.311, 10.156], [12.982, -1.359, 10.156], [12.982, 1.593, 10.156], [11.029, -10.215, 10.023], [11.029, -7.263, 10.023], [11.029, -4.311, 10.023], [11.029, -1.359, 10.022], [11.029, 1.592, 10.023], [8.456, -10.215, 10.023], [8.456, -7.263, 10.022], [8.456, -4.311, 10.023], [8.456, -1.359, 10.022], [8.456, 1.592, 10.023], [12.984, -11.691, 11.329], [12.984, -8.739, 11.329], [12.984, -5.787, 11.329], [12.984, -2.835, 11.329], [12.984, 0.117, 11.329], [-5.291, -7.033, 29.534], [2.838, -10.867, 29.471], [-2.017, -11.526, 29.371], [-0.355, -6.317, 29.566], [-3.678, -8.947, 29.453], [-2.061, -3.973, 29.547], [-0.487, -13.528, 29.516], [1.176, -8.268, 29.534], [-2.836, -6.499, 29.436], [-1.193, -1.569, 29.56], [0.344, -11.133, 29.556], [2.006, -5.876, 29.348], [0.389, -3.714, 29.404], [-4.558, -4.463, 29.584], [3.64, -8.277, 29.646], [-1.166, -8.917, 29.47], [-0.93, -2.998, 31.642], [0.66, -12.54, 31.676], [2.263, -7.311, 31.614], [-2.593, -8.086, 31.563], [0.693, -5.187, 31.596], [-4.176, -5.975, 31.629], [3.933, -9.72, 31.663], [-0.948, -10.366, 31.626], [1.476, -2.614, 31.605], [-3.384, -3.356, 31.649], [4.684, -6.986, 31.617], [-0.172, -7.797, 31.658], [-1.753, -5.549, 31.624], [-0.147, -0.35, 31.625], [1.498, -9.945, 31.571], [3.106, -4.748, 31.507], [1.727, -4.09, 33.751], [-3.134, -4.828, 33.751], [4.968, -8.517, 33.751], [0.106, -9.255, 33.751], [0.106, -1.876, 33.751], [1.727, -11.469, 33.751], [3.347, -6.304, 33.751], [-1.514, -7.042, 33.751], [-0.704, -4.459, 33.751], [-5.565, -5.197, 33.751], [2.537, -8.886, 33.751], [-2.324, -9.624, 33.751], [-3.945, -7.41, 33.751], [-2.324, -2.245, 33.751], [-0.704, -11.838, 33.751], [0.917, -6.672, 33.751], [-5.295, -6.796, 35.896], [2.807, -10.485, 35.896], [-2.054, -11.223, 35.896], [-0.434, -6.058, 35.896], [-3.675, -9.009, 35.896], [-2.054, -3.844, 35.896], [-0.434, -13.437, 35.896], [1.187, -8.271, 35.896], [-2.864, -6.426, 35.896], [-1.244, -1.261, 35.896], [0.376, -10.854, 35.896], [1.997, -5.689, 35.896], [0.376, -3.475, 35.896], [-4.485, -4.213, 35.896], [3.617, -7.902, 35.896], [-1.244, -8.64, 35.896]]}, "notes_on_the_results": {"warnings": ["The energies of rutile's (110) slabs swing between odd and even numbers of layers. The work to part is 0.71 J/m² on six layers and 0.80 on seven, and thicker slabs weren't tried under this film."], "why_null": "work_to_part_before_sides_relax_J_per_m2, work_to_part_by_PET_MAD_J_per_m2 and given_back_as_sides_relax_J_per_m2 weren't calculated for the slabs that give the work to part. Values of electron_barrier_with_HSE06_edges_eV and barrier_range_over_the_middle_atoms_eV that aren't known to be sound are left out."}, "run_times": ["search of a film's placings with PET-MAD (154 atoms): 85 s on 16 vCPUs (Intel Xeon).", "r²SCAN+rVV10 relaxation of a slab, 5 runs (64 to 154 atoms): 41 to 997 s each on 16 vCPUs (AMD EPYC, Intel Xeon).", "r²SCAN+rVV10 relaxation of a joined cell, 2 runs (244 to 274 atoms): 451 to 671 s each on 32 vCPUs (AMD EPYC).", "r²SCAN+rVV10 relaxation of a bare slab, 4 runs (180 to 210 atoms): 64 to 367 s each on 32 vCPUs (AMD EPYC).", "r²SCAN+rVV10 relaxation of a bare film in the DFT code, 4 runs (64 atoms): 94 to 174 s each on 16 vCPUs (AMD EPYC, Intel Xeon)."]}